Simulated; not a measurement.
{"film": "NiSi", "face": "NiSi(111)", "precursor": "Ni(CH2CHCH2)2", "co_reactants": ["SiH3CH3"], "about": "A calculated cycle of thermal atomic layer deposition (ALD), in growth on one face of the film itself, so it says nothing of nucleation on another material. Its values are calculated, and use a measurement only where they say so. The precursor and the process may never have been tried, and volatility wasn't calculated. * marks an adsorbed species, (g) a gas and (s) a solid. Formulas show which atoms are joined, and no multiple bonds.", "caveat": "In rev-vdW-DF2's tests of this slab with Cl, CO and an adatom, a finer k-mesh than the energies' moved an energy of adsorption by up to 0.01 eV (0.8%), a wider cell (where the site was the same) by 0.009 eV (0.7%), and more held layers by 0.03 eV (2.3%), where the percentages are of those energies' mean size.", "series": ["Thermal ALD on NiSi(111) with SiH3CH3, in which the metal's precursor changes", "Thermal ALD on NiSi(111) from Ni(CH2CHCH2)2, in which the co-reactant changes", "Thermal ALD from Ni(CH2CHCH2)2 and SiH3CH3, in which the film or its face changes"], "conditions": "Ni(CH2CHCH2)2 at 10 Pa for 2 s, then SiH3CH3 at 100 Pa for 10 s, each followed by 5 s in vacuum.", "method": {"slab": "The slab was cut from the crystal at rev-vdW-DF2's lattice (a = 5.156, b = 3.364, c = 5.600 Å), and is 8.2 Å thick, with its lowest 57% of atoms held and Ni and Si outermost. In rev-vdW-DF2 it had the lowest surface energy, by only 1 to 3%, of 39 endings of 9 low-index faces that aren't polar, each in its smallest cell, at chemical potentials midway between those of the film's equilibria with its two neighbouring solids.", "dft": "Plane-wave PAW DFT in our DFT code. Each adsorbed fragment and each step was calculated alone on a slab about 11 to 14 Å wide. Learned potentials proposed poses and paths, and rev-vdW-DF2 gave the structures and the adsorbates' harmonic vibrations. r²SCAN+rVV10, optB88-vdW and RPBE are single points on those. optB88-vdW is close kin to rev-vdW-DF2, so their agreement shows little. RPBE has no dispersion, and can leave a molecule unbound on those structures, which acts as a false barrier to its landing, so its kinetics means little for bulky precursors.", "network": "The steps were listed by rule: the loss of each ligand, the scissions of small fragments, chosen transfers of H and of ligands, and the ways to volatile products. A step outside that list may be faster. A metal complex or silane that any of our cycles doses is taken only in the pose in which it lands, even where a step makes it on the face. Some have a form that is lower by 0.2 to about 2 eV, so such a step can be far too slow. A larger ligand breaks down only by the one or two routes that a rough search with the learned potential PET-MAD found easiest, and takes H in one order. That choice matters: for one Ru precursor, adding other cycles' carbon fragments cut the growth 7 to 600 times, and the precursor's own deposition thousands of times.", "rates": "Harmonic transition-state theory, on the adsorbates' own modes less a saddle's lowest, with those under 50 cm⁻¹ raised to that, and ideal gases with their full entropy. There's no tunnelling, and equivalent paths count once. Diffusion and a molecule's landing in its adsorbed state are assumed to have no barrier. An atom joins or leaves a solid, with no barrier, as a bare adatom. On a flat face a lone one usually lies well above the solid, so the last ligand may leave more easily at a real step or island. A metal atom can also do so with one of the face's O, as at a kink, and in a further run with one halogen. Either can give etching, which may or may not be real. Where DFT's layers of a compound film's own elements, or of Al or Zn, gather into islands, atoms also pass straight between those and the solids, which can speed etching as well as growth, though a step's values are a lone adatom's. Other atoms first have to leave theirs.", "simulation": "Our own mean-field rate equations, with 15 sites a nm² and nothing fitted to measurements, ran from the clean face for up to 100 cycles. Residues can go on building up for thousands, so even a growth that isn't marked as still changing may later fall, or stop. By-products never return, one with a metal, Si or B but no C or H leaves no faster than its vapour pressure in that functional allows (where it isn't also a reactant, and the calculated solids and 100 Pa of O2 can make it up; RPBE's is often many powers of ten above the others', and can give false etching), and the face keeps its structure. In a cycle, residues stay on top and block the face, and a solid that their chemical potentials favour is only noted. The precursor was also run by itself, on the steps that all its cycles on this face share, and once more with its metal's carbides, nitrides, oxides and phosphides free to grow and one atomic layer of the film within reach. Any carbon of its own can also become graphite, with no barrier, in a third such run, and in no other. In those three its own O, and its N except on a nitride, are crowded as its other fragments are. No other solid has a surface of its own, so the model can miss the growth of an oxide that ends a real window. The cycles ended sooner only where they repeated exactly, or were very slow to integrate. Any others are marked as still changing if their deposit varied by over 5% plus 0.005 atoms a nm² in the last 30, unless they swing. A swing's mean can depend on the time steps. The metal and each calculated compound of the film's two elements can grow, with no barrier to nucleation or to mixing, though a bare metal atom reaches a compound only through its pure solid, and one atomic layer of the earlier film can react in each cycle, or in the whole of a reactant's run by itself. Many windows rest on that depth. Si or B that nothing takes up stays adsorbed, so its dose limits itself by assumption. Bare foreign adatoms that are under 1e-20 a site name no solid, unless the face also holds islands of them, or bare carbon chains.", "crowding": "A fragment's binding weakens as in DFT's layers of it, or of one with the same two or more atoms other than H, and steeply beyond the densest, which a small cell can make too sharp for a large ligand. Any other, and NH3, is raised by the layer's spreading pressure times its van der Waals footprint, and if it's volatile by at most its binding. Any attraction in DFT's layers is left out, unless single atoms gather into islands. A gas with a calculated vapour pressure counts as volatile above 1e-4 Pa, a sharp switch that can itself start or stop the growth. Only this cycle's own layers lend their curves, so another cycle on this face may crowd the same fragment differently. A molecule that may lie on top of the layer takes almost no room, so one that evaporates slowly can pile up past a layer. A metal complex's saddle is raised as its reactants are, and any other by the mean of its two sides. There are no hydrogen bonds between unlike species, so NH3 and H2O are hindered too much. In 5678 of our rev-vdW-DF2 calculations of a fragment or a saddle in a layer of another, made after this rule was chosen, the mean rise was 0.52 eV, and 0.80 eV by this rule, whose mean error was 0.50 eV (77% of the rises' mean size). 40% of those layers were of O, CO, Cl or F, and 75% on pure metals. A full layer can jam, since a step's products need their whole size in it, which can give a false lack of growth. Growth can be very sensitive to those sizes: making one residue 7% smaller cut one cycle's a hundredfold, and giving fragments that differ only in H their own sizes, in place of one, moved some onsets by over 200 K, in several functionals alike. The model also assumes that H crowds only H, that bare metal atoms crowd only each other, that a co-reactant's own O, N, halogen, Si, B, Al or Zn species crowd only each other (but for O beside a halide or oxide precursor), and that all the rest crowd each other. In DFT's layers those groups do crowd each other. The assumption stands in for a real layer's defects and for reactions on top of it, so the groups' amounts can add up to more than a real face holds. One further run has a single group. Where a layer was calculated in two cells, and its lone fragment binds more strongly in the wider one than in the narrower, that gain is left out, as is any smaller repulsion."}, "checks_against_measurements": ["This model missed our pass mark against published processes (70% of each outcome right, and temperatures within 50 K, better than guessing their median and 75% in order). So did an earlier version, whose cases guided its changes. It ran at its own doses, on flat faces, and is fitted to no case, but wasn't built blind to any. Growth counted, self-limited or not, at any temperature that the paper tried, unless one foreign solid stayed favoured. The figures are rev-vdW-DF2's. Its new cases are too few for a pass. Of 6 processes that grew the metal, it grew it in 3, but all of those are just old cases with one more dose. In 6 that grew an oxide or a nitride, it grew no metal, but nothing else either. For 7 precursors, its temperatures of decomposition were a mean 219 K from the published ones (42% of the absolute temperature; +162 K with its sign), or 120 K (23%; +40 K) if their carbon can become graphite, against 85 K for guessing their median. Many of the published ones are only upper bounds, and one is disputed. On the old cases, which are no test of the changes, it grew the metal in 19 of the 24 that did (RPBE in 4, and rev-vdW-DF2 in 2 if every adsorbate crowds every other), and wrongly in 3 of the 11 that didn't. It was off by 78 K (16%; +58 K) in 18 lowest reported temperatures of growth, against 47 K for guessing, and by 267 K (50%; +255 K) in 8 of decomposition, or 126 K (24%; +37 K) with graphite, against 86 K. Temperatures outside 50 to 650 °C count as those ends, and without graphite 9 of the 15 precursors didn't decompose below 650 °C. Most of the processes that grew the metal burn the ligands of Ru, Rh or Ir, and none confirms the model's growth from a chloride, or of a silicide or an aluminide.", "Against the tabulated enthalpies of 26 whole reactions of 12 precursors (halides, carbonyls and RuO₄), for each molecule of precursor, the mean absolute error was 1.57 eV (47% of the mean size) in rev-vdW-DF2, 1.59 (47%) in r²SCAN+rVV10, 1.94 (57%) in optB88-vdW and 1.76 (52%) in RPBE. Every one was too far uphill in every method, so the methods' spread doesn't show this error. VASP repeated three of them in all but RPBE, and was a further 0.05 to 0.36 eV uphill (2% to 13% of the error). In rev-vdW-DF2, 93 differences between them of over 0.3 eV (5.1 on average) were 15% off, and 95% had the right sign. So rev-vdW-DF2 missed our pass mark (0.5 eV and 15%). For 3 that burn two precursors' ligands, the mean absolute error was 5.53 eV (8.9% of the mean size) in rev-vdW-DF2, 4.46 (7.1%) in r²SCAN+rVV10, 5.67 (9.1%) in optB88-vdW and 4.88 (7.8%) in RPBE. So rev-vdW-DF2 missed our pass mark (the same).", "Against 15 barriers of small molecules on Ru, Rh, Ir and NiAl, derived from measurements (three are those of functionals that match molecular beams, one of them RPBE), the mean absolute error was 0.41 eV (46% of the mean size) in rev-vdW-DF2, 0.50 (55%) in r²SCAN+rVV10, 0.35 (39%) in optB88-vdW and 0.16 (18%) in RPBE. On average rev-vdW-DF2 put the 7 from the gas 0.56 eV (77%) too low, the 5 splittings on the surface 0.29 eV (31%) too low and the 3 recombinations 0.28 eV (22%) too high. In rev-vdW-DF2, 29 differences between them of over 0.2 eV (0.87 on average) were 58% off, and 86% had the right sign. So rev-vdW-DF2 missed our pass mark (0.2 eV and 25%, with differences under 50% off and 85% right in sign). RPBE met it. Trends between faces are barely tested. No measured case had a halogen, a precursor or a large ligand, or was on Mo or a silicide.", "Against 9 binding energies of H, O and small molecules on Ru, Rh and Ir, derived from measurements, the mean absolute error was 0.33 eV (29% of the mean size) in rev-vdW-DF2, 0.49 (43%) in r²SCAN+rVV10, 0.33 (29%) in optB88-vdW and 0.29 (25%) in RPBE. In rev-vdW-DF2, all of them were too strong. RPBE's error is mostly that of NH₃ and two alkanes, which it binds too weakly or not at all. In rev-vdW-DF2, 7 differences between them of over 0.2 eV (0.61 on average) were 25% off, and 100% had the right sign. So rev-vdW-DF2 missed our pass mark (0.2 eV and 25%, with differences under 50% off and 85% right in sign). Trends between faces are barely tested. No measured case had a halogen, a precursor or a large ligand, or was on Mo or a compound."], "this_network": {"fragments": 41, "steps": {"with a saddle": 60}, "layers": 11}, "how_steps_are_given": "Each functional's list is the reaction energy and the barrier (electronic, in eV), and log10 of the rate constant per second at 200, 300 and 400 °C. All are for the bare face, and count from reactants that lie apart, so crowding changes them. A rate is the constant times each reactant's coverage, and a landing's is for one site at its dose's pressure. The bonds and the prefactor are rev-vdW-DF2's, and the prefactor goes with the electronic barrier at 300 °C. The lists of fastest steps rank only scissions, chosen transfers and desorption, and not additions or most other reverse steps, which may be faster.", "cycle": {"simulation": "rev-vdW-DF2's at 325 °C", "outcome": "self-limited growth, with solid C favoured; the precursor by itself deposits more if its residues can form Ni3C (which is unstable to its elements at 300 °C, and so stands for an impure film)", "its last cycle's balance for each Ni atom, to two figures, without traces but with side reactions, which an endless supply of gas can make huge": "Ni(CH2CHCH2)2(g) + 1.2 SiH3CH3(g) → 0.17 NiSi2(s) + 0.83 NiSi(s) + 3.6 C2H2(g) + 4.9 H2(g)", "route": "One closed route along that cycle's net flows, for one unit of NiSi. Others run beside it, so its net reaction needn't be the balance. This route uses up NiSi in the dose of SiH3CH3, unlike the simulated dose as a whole, which gains it.", "net": {"reaction": "Ni(CH2CHCH2)2(g) + SiH3CH3(g) → NiSi(s) + 7/2 C2H2(g) + 9/2 H2(g)", "electronic energy, and free energy at 200, 300 and 400 °C with each gas at 1 bar, in eV": {"rev-vdW-DF2": [7.0, 2.34, 1.55, 0.74], "r²SCAN+rVV10": [7.71, 3.05, 2.26, 1.46], "optB88-vdW": [6.96, 2.31, 1.52, 0.71], "RPBE": [6.86, 2.21, 1.42, 0.61]}, "agreement": "The functionals agree on the sign at 300 °C, where they differ by up to 0.84 eV, or 50% of its mean size.", "by_other_methods": {"about": "Enthalpy at 298 K, partly from measurement. The gases and the solid's free atoms are in each method, in Gaussians, with rev-vdW-DF2's vibrations. The atoms condense by their elements' measured enthalpies of sublimation (CRC Handbook, 2000), and a compound forms from its elements in rev-vdW-DF2. It has no spin–orbit coupling, whose lowering of a heavy atom would put deposition further downhill. No rate or simulation uses it. Against the tabulated enthalpies of 12 reductions of gaseous halides and oxides by H₂, the mean absolute error was 0.46 eV (20% of the mean size) in ωB97M-V, 0.55 (23%) in ωB97M(2) and 0.35 (15%) in CCSD(T). So ωB97M-V missed our pass mark (0.5 eV and 15%). On the 26 reactions by which the slabs' methods were checked, the mean absolute error was 0.72 eV (21% of the mean size) in ωB97M-V, 0.85 (25%) in ωB97M(2) and 0.32 (9.4%) in CCSD(T). On the 3 that burn ligands, the mean absolute error was 1.68 eV (2.7% of the mean size) in ωB97M-V, 1.68 (2.7%) in ωB97M(2) and 0.32 (2.1%) in CCSD(T) (on the 1 that gave a value). No scored case had Rh or Ir. The double hybrid ωB97M(2) can break down on Ni and Co complexes: it gives 4.0 eV for Ni(CO)4 → Ni + 4 CO, over twice CCSD(T)'s 1.9. No scored case had Co.", "enthalpy_at_25_°C_eV": {"CCSD(T)": 5.85, "ωB97M-V": 5.47, "ωB97M(2)": 7.08}}}, "doses": [{"dose": "Ni(CH2CHCH2)2", "sum": "NiSi2(s) + Ni(CH2CHCH2)2(g) → 2 NiSi(s) + 3 C2H2(g) + 2 H2(g)", "steps": [{"step": "Ni(CH2CHCH2)2(g) → Ni(CH2CHCH2)2*", "rev-vdW-DF2": [-3.2, 0.0, 3.8, 3.8, 3.8], "r²SCAN+rVV10": [-3.56, 0.0, 3.8, 3.8, 3.8], "optB88-vdW": [-3.25, 0.0, 3.8, 3.8, 3.8], "RPBE": [-1.78, 0.0, 3.8, 3.8, 3.8]}, {"step": "Ni(CH2CHCH2)2* → Ni(CH2CHCH2)* + CH2CHCH2*", "rev-vdW-DF2": [-1.67, 0.6, 6.6, 7.7, 8.4], "r²SCAN+rVV10": [-1.85, 0.63, 6.3, 7.4, 8.1], "optB88-vdW": [-1.61, 0.67, 5.8, 7.0, 7.8], "RPBE": [-1.55, 0.82, 4.3, 5.7, 6.7], "bonds_at_the_saddle": "Ni–C 2.45 Å", "log10_prefactor": 12.9}, {"step": "Ni(CH2CHCH2)* → Ni* + CH2CHCH2*", "rev-vdW-DF2": [-0.61, 0.9, 2.8, 4.4, 5.6], "r²SCAN+rVV10": [-0.73, 0.92, 2.5, 4.3, 5.5], "optB88-vdW": [-0.56, 0.96, 2.1, 3.9, 5.2], "RPBE": [-0.5, 1.05, 1.2, 3.1, 4.5], "bonds_at_the_saddle": "Ni–C 3.09 Å", "log10_prefactor": 12.3}, {"step": "CH2CHCH2* → CH2CHCH* + H*", "times": "2", "rev-vdW-DF2": [0.37, 1.2, 3.3, 4.8], "r²SCAN+rVV10": [0.28, 1.34, 0.8, 3.0, 4.6], "optB88-vdW": [0.37, 1.38, 0.4, 2.6, 4.2], "RPBE": [0.34, 1.39, 0.3, 2.6, 4.2], "bonds_at_the_saddle": "C–H 1.76 Å", "log10_prefactor": 14.8}, {"step": "CH2CHCH* → CHCHCH* + H*", "times": "2", "rev-vdW-DF2": [-0.31, 0.84, 5.8, 7.1, 8.0], "r²SCAN+rVV10": [-0.37, 0.89, 5.2, 6.6, 7.6], "optB88-vdW": [-0.37, 0.87, 5.4, 6.8, 7.7], "RPBE": [-0.31, 0.9, 5.1, 6.5, 7.5], "bonds_at_the_saddle": "C–H 1.58 Å", "log10_prefactor": 14.4}, {"step": "CHCHCH* → C2H2* + CH*", "times": "2", "rev-vdW-DF2": [0.18, 1.6, -3.5, -0.6, 1.4], "r²SCAN+rVV10": [0.06, 1.6, -3.4, -0.6, 1.4], "optB88-vdW": [0.27, 1.67, -4.2, -1.2, 0.9], "RPBE": [0.25, 1.78, -5.3, -2.2, 0.1], "bonds_at_the_saddle": "C–C 2.24 Å", "log10_prefactor": 13.5}, {"step": "2 CH* → C2H2*", "rev-vdW-DF2": [-0.19, 1.48, -3.1, -0.3, 1.6], "r²SCAN+rVV10": [-0.15, 1.59, -4.2, -1.2, 0.9], "optB88-vdW": [-0.2, 1.5, -3.3, -0.5, 1.5], "RPBE": [-0.3, 1.45, -2.7, 0.0, 1.9], "bonds_at_the_saddle": "C–C 2.11 Å", "log10_prefactor": 12.7}, {"step": "C2H2* → C2H2(g)", "times": "3", "rev-vdW-DF2": [2.81, 2.81, -11.8, -6.8, -3.2], "r²SCAN+rVV10": [3.17, 3.17, -15.7, -9.9, -5.9], "optB88-vdW": [2.72, 2.72, -10.8, -5.9, -2.5], "RPBE": [2.24, 2.24, -5.7, -1.7, 1.1], "log10_prefactor": 18.0}, {"step": "2 H* → H2*", "times": "2", "rev-vdW-DF2": [1.15, 1.33, -0.4, 2.0, 3.7], "r²SCAN+rVV10": [1.43, 1.52, -2.3, 0.4, 2.3], "optB88-vdW": [1.15, 1.39, -1.0, 1.5, 3.2], "RPBE": [1.08, 1.35, -0.6, 1.8, 3.5], "bonds_at_the_saddle": "H–H 0.88 Å", "log10_prefactor": 13.7}, {"step": "H2* → H2(g)", "times": "2", "rev-vdW-DF2": [0.07, 0.07, 10.9, 10.9, 10.8], "r²SCAN+rVV10": [0.06, 0.06, 11.0, 11.0, 10.9], "optB88-vdW": [0.08, 0.08, 10.7, 10.7, 10.7], "RPBE": [-0.02, 0.0, 11.8, 11.6, 11.4], "log10_prefactor": 11.5}, {"step": "Ni* → Ni(s)", "reaction_energy_eV": {"rev-vdW-DF2": 0.51, "r²SCAN+rVV10": 0.51, "optB88-vdW": 0.49, "RPBE": 0.59}}, {"step": "NiSi2(s) → NiSi(s) + Si*", "times": "2", "reaction_energy_eV": {"rev-vdW-DF2": -0.47, "r²SCAN+rVV10": -0.5, "optB88-vdW": -0.44, "RPBE": -0.46}}, {"step": "1/2 Ni(s) + Si* → 1/2 NiSi2(s)", "times": "2", "reaction_energy_eV": {"rev-vdW-DF2": -0.02, "r²SCAN+rVV10": 0.07, "optB88-vdW": -0.04, "RPBE": 0.0}}]}, {"dose": "SiH3CH3", "sum": "NiSi(s) + SiH3CH3(g) → NiSi2(s) + 1/2 C2H2(g) + 5/2 H2(g)", "steps": [{"step": "SiH3CH3(g) → SiH3CH3*", "rev-vdW-DF2": [-0.38, 0.0, 5.1, 5.0, 5.0], "r²SCAN+rVV10": [-0.42, 0.0, 5.1, 5.0, 5.0], "optB88-vdW": [-0.42, 0.0, 5.1, 5.0, 5.0], "RPBE": [0.15, 0.15, 1.3, 1.8, 2.2]}, {"step": "SiH3CH3* → SiH2CH3* + H*", "rev-vdW-DF2": [-1.2, 0.18, 9.9, 10.2, 10.4], "r²SCAN+rVV10": [-1.39, 0.12, 10.5, 10.7, 10.9], "optB88-vdW": [-1.19, 0.28, 8.8, 9.3, 9.6], "RPBE": [-1.16, 0.33, 8.3, 8.9, 9.3], "bonds_at_the_saddle": "Si–H 1.78 Å", "log10_prefactor": 11.8}, {"step": "SiH2CH3* → SiHCH3* + H*", "rev-vdW-DF2": [-0.46, 0.4, 8.7, 9.4, 9.9], "r²SCAN+rVV10": [-0.58, 0.31, 9.7, 10.2, 10.6], "optB88-vdW": [-0.41, 0.54, 7.3, 8.2, 8.9], "RPBE": [-0.43, 0.47, 8.0, 8.8, 9.4], "bonds_at_the_saddle": "Si–H 2.17 Å", "log10_prefactor": 12.9}, {"step": "SiHCH3* → SiCH3* + H*", "rev-vdW-DF2": [-0.91, 0.32, 9.9, 10.4, 10.8], "r²SCAN+rVV10": [-1.14, 0.23, 10.7, 11.1, 11.4], "optB88-vdW": [-0.8, 0.47, 8.2, 9.1, 9.6], "RPBE": [-0.86, 0.33, 9.7, 10.3, 10.7], "bonds_at_the_saddle": "Si–H 1.85 Å", "log10_prefactor": 13.2}, {"step": "SiCH3* → CH3* + Si*", "rev-vdW-DF2": [-0.27, 1.18, 0.0, 2.1, 3.6], "r²SCAN+rVV10": [-0.33, 1.14, 0.4, 2.5, 3.9], "optB88-vdW": [-0.27, 1.29, -1.2, 1.2, 2.8], "RPBE": [-0.22, 1.28, -1.1, 1.2, 2.9], "bonds_at_the_saddle": "C–Si 2.24 Å", "log10_prefactor": 12.5}, {"step": "CH3* → CH2* + H*", "rev-vdW-DF2": [0.17, 1.48, -2.2, 0.3, 2.1], "r²SCAN+rVV10": [0.06, 1.51, -2.5, 0.0, 1.9], "optB88-vdW": [0.18, 1.56, -3.1, -0.4, 1.5], "RPBE": [0.32, 1.59, -3.3, -0.6, 1.3], "bonds_at_the_saddle": "C–H 1.87 Å", "log10_prefactor": 13.3}, {"step": "CH2* → CH* + H*", "rev-vdW-DF2": [0.02, 1.29, 1.1, 3.2, 4.7], "r²SCAN+rVV10": [-0.02, 1.37, 0.2, 2.5, 4.1], "optB88-vdW": [0.04, 1.3, 0.9, 3.1, 4.7], "RPBE": [0.05, 0.8, 3.0, 4.6], "bonds_at_the_saddle": "C–H 1.76 Å", "log10_prefactor": 14.6}, {"step": "2 CH* → C2H2*", "times": "1/2", "values": "as above"}, {"step": "C2H2* → C2H2(g)", "times": "1/2", "values": "as above"}, {"step": "2 H* → H2*", "times": "5/2", "values": "as above"}, {"step": "H2* → H2(g)", "times": "5/2", "values": "as above"}, {"step": "NiSi(s) + Si* → NiSi2(s)", "reaction_energy_eV": {"rev-vdW-DF2": 0.47, "r²SCAN+rVV10": 0.5, "optB88-vdW": 0.44, "RPBE": 0.46}}]}]}, "competing_reactions": {"fastest_steps_of_each_reactant_and_ligand": {"Ni(CH2CHCH2)2*": [{"step": "Ni(CH2CHCH2)2* → Ni(CH2CHCH2)* + CH2CHCH2*", "values": "as above"}, {"step": "Ni(CH2CHCH2)2* → Ni(CH2CHCH2)(CH2CHCH)* + H*", "rev-vdW-DF2": [-0.7, 1.21, 1.9, 3.8, 5.2], "r²SCAN+rVV10": [-0.88, 1.24, 1.6, 3.6, 5.0], "optB88-vdW": [-0.68, 1.21, 1.9, 3.8, 5.2], "RPBE": [-0.64, 1.26, 1.4, 3.4, 4.9], "bonds_at_the_saddle": "C–H 1.66 Å", "log10_prefactor": 14.5}, {"step": "Ni(CH2CHCH2)2* + H* → Ni(CH2CHCH2)* + CH3CHCH2*", "rev-vdW-DF2": [-1.08, 1.5, -2.4, 0.4, 2.3], "r²SCAN+rVV10": [-1.1, 1.76, -5.1, -1.9, 0.4], "optB88-vdW": [-1.05, 1.55, -2.9, 0.0, 2.0], "RPBE": [-1.13, 1.68, -4.3, -1.2, 0.9], "bonds_at_the_saddle": "Ni–C 2.15 Å, C–H 1.85 Å", "log10_prefactor": 13.6}, {"step": "Ni(CH2CHCH2)2* → Ni(CH2CHCH2)2(g)", "rev-vdW-DF2": [3.2, 3.2, -15.1, -9.3, -5.3], "r²SCAN+rVV10": [3.56, 3.56, -18.9, -12.4, -7.9], "optB88-vdW": [3.25, 3.25, -15.6, -9.7, -5.6], "RPBE": [1.78, 1.78, 0.0, 3.2, 5.3], "log10_prefactor": 18.9}], "SiH3CH3*": [{"step": "SiH3CH3* → SiH3CH3(g)", "rev-vdW-DF2": [0.38, 0.38, 11.1, 11.7, 12.0], "r²SCAN+rVV10": [0.42, 0.42, 10.7, 11.3, 11.7], "optB88-vdW": [0.42, 0.42, 10.7, 11.3, 11.8], "RPBE": [-0.15, 0.0, 13.0, 13.1, 13.1], "log10_prefactor": 15.0}, {"step": "SiH3CH3* → SiH2CH3* + H*", "values": "as above"}, {"step": "SiH3CH3* → SiH3* + CH3*", "rev-vdW-DF2": [-1.2, -2.2, 0.2, 1.9], "r²SCAN+rVV10": [-1.39, 1.28, -1.9, 0.5, 2.1], "optB88-vdW": [-1.2, 1.41, -3.3, -0.7, 1.1], "RPBE": [-1.14, 1.51, -4.4, -1.6, 0.3], "bonds_at_the_saddle": "C–Si 2.21 Å", "log10_prefactor": 11.7}], "CH2CHCH2*": [{"step": "CH2CHCH2* → CH2CHCH* + H*", "values": "as above"}]}, "the_precursor_alone": {"about": "One dose and purge of the precursor on the clean face at 400 °C, in rev-vdW-DF2's simulation.", "gases_given_off_less_taken_up_per_nm2": {"C2H2(g)": 67, "H2(g)": 50, "Ni(CH2CHCH2)2(g)": -24, "CH3CHCH2(g)": 0.72, "CH3(g)": 0.027}, "left_on_each_nm2": {"Ni*": 7.8, "C2*": 3.5, "C*": 0.24}, "one_of_its_routes": "Ni(CH2CHCH2)2(g) → Ni* + 3 C2H2(g) + 2 H2(g)", "steps": [{"step": "Ni(CH2CHCH2)2(g) → Ni(CH2CHCH2)2*", "values": "as above"}, {"step": "Ni(CH2CHCH2)2* → Ni(CH2CHCH2)* + CH2CHCH2*", "values": "as above"}, {"step": "Ni(CH2CHCH2)* → Ni(CH2CHCH)* + H*", "rev-vdW-DF2": [-0.17, 1.23, 1.3, 3.3, 4.8], "r²SCAN+rVV10": [-0.31, 1.22, 1.5, 3.5, 4.9], "optB88-vdW": [-0.14, 1.3, 0.5, 2.7, 4.3], "RPBE": [-0.03, 1.38, -0.3, 2.1, 3.7], "bonds_at_the_saddle": "C–H 1.75 Å", "log10_prefactor": 14.2}, {"step": "Ni(CH2CHCH)* → Ni* + CH2CHCH*", "rev-vdW-DF2": [-0.07, 0.68, 5.5, 6.7, 7.6], "r²SCAN+rVV10": [-0.13, 0.59, 6.4, 7.5, 8.3], "optB88-vdW": [-0.06, 0.73, 5.0, 6.3, 7.3], "RPBE": [-0.12, 0.74, 4.9, 6.2, 7.2], "bonds_at_the_saddle": "Ni–C 2.69 Å", "log10_prefactor": 12.8}, {"step": "CH2CHCH2* → CH2CHCH* + H*", "values": "as above"}, {"step": "CH2CHCH* → CHCHCH* + H*", "times": "2", "values": "as above"}, {"step": "CHCHCH* → C2H2* + CH*", "times": "2", "values": "as above"}, {"step": "2 CH* → C2H2*", "values": "as above"}, {"step": "C2H2* → C2H2(g)", "times": "3", "values": "as above"}, {"step": "2 H* → H2*", "times": "2", "values": "as above"}, {"step": "H2* → H2(g)", "times": "2", "values": "as above"}]}, "by_thermodynamics": {"about": "Each reactant's most favourable overall reaction by itself or with the film, whatever its rate, among the calculated solids and this network's gases, by rev-vdW-DF2's free energy at 300 °C.", "Ni(CH2CHCH2)2": {"reaction": "13 NiSi(s) + Ni(CH2CHCH2)2(g) → 7 Ni2Si(s) + 6 SiC(s) + 5 H2(g)", "electronic energy, and free energy at 200, 300 and 400 °C with each gas at 1 bar, in eV": {"rev-vdW-DF2": [-2.92, -5.7, -6.09, -6.47], "r²SCAN+rVV10": [-3.6, -6.38, -6.77, -7.15], "optB88-vdW": [-3.31, -6.09, -6.49, -6.87], "RPBE": [-0.91, -3.69, -4.08, -4.46]}, "agreement": "The functionals agree on the sign at 300 °C, where they differ by up to 2.69 eV, or 46% of its mean size."}, "SiH3CH3": {"reaction": "SiH3CH3(g) → SiC(s) + 3 H2(g)", "electronic energy, and free energy at 200, 300 and 400 °C with each gas at 1 bar, in eV": {"rev-vdW-DF2": [-0.01, -1.2, -1.38, -1.57], "r²SCAN+rVV10": [0.08, -1.11, -1.29, -1.48], "optB88-vdW": [0.03, -1.17, -1.35, -1.53], "RPBE": [0.6, -0.59, -0.77, -0.96]}, "agreement": "The functionals agree on the sign at 300 °C, where they differ by up to 0.61 eV, or 51% of its mean size."}}, "decomposition_in_the_gas": {"method": "Single points in Gaussian bases in our DFT code, on PBE0-D3(BJ) structures, for the single steps that a search with the learned potential OrbMol-v2 found likeliest. Saddles have transition-state theory's rates, and bonds that break without one a ceiling, from rejoining at every collision. The rates are for 10 Pa of the vapour in 100 Pa of N2, and are forward ones alone, so less is lost where the products rejoin. Surfaces, chains and routes of several steps aren't counted, and can be far faster. Against 5 measured rates of silanes' and aluminium alkyls' eliminations at high pressure, the rates were off by a mean factor of 18.1 in ωB97M-V, 19.8 in PBE0-D3(BJ) and 86.0 in r²SCAN-D4. As free-energy barriers, in ωB97M-V, 8 differences between them of over 0.2 eV (0.68 on average) were 29% off, and 100% had the right sign. So ωB97M-V missed our pass mark (tenfold, with differences under 50% off and 85% right in sign). No transition metal's rate was checked, nor the slowing at low pressure. These rates aren't in the simulation.", "Ni(CH2CHCH2)2": {"fastest_at_400_°C": "Ni(CH2CHCH2)2 → Ni + CH2CHCH2CH2CHCH2", "doubts": ["Some of these results are doubtful; see the notes after them."], "log10 of a ceiling on the calculated channels' forward rate per second at 200, 300 and 400 °C": {"ωB97M-V": [-9.1, -4.5, -1.2], "PBE0-D3(BJ)": [-11.0, -6.0, -2.5], "r²SCAN-D4": [-18.6, -11.8, -7.0], "ωB97M(2)": [-25.7, -17.7, -12.1], "CCSD(T)": [-18.4, -12.1, -7.7]}, "notes_on_the_results": {"doubts": ["The fastest channel, Ni(CH2CHCH2)2 → Ni + CH2CHCH2CH2CHCH2, needs a change of spin, so its real rate may be lower by many powers of ten.", "ωB97M-V's energy of Ni(CH2CHCH2)2 → Ni + CH2CHCH2CH2CHCH2 is 84 kJ/mol below CCSD(T)'s 334 (both electronic), so the main value is unsure.", "The energy of Ni(CH2CHCH2)2 → Ni + CH2CHCH2CH2CHCH2 by ωB97M(2) lies 66 kJ/mol outside the other functionals' 250 to 357 (all electronic). Either side may be wrong."]}}, "SiH3CH3": {"fastest_at_400_°C": "SiH3CH3 → SiHCH3 + H2", "doubts": ["This molecule is one of the check's. At 915 °C and high pressure, ωB97M-V's rate for single molecules is 1.8 times too slow."], "log10 of the calculated channels' forward rate per second at 200, 300 and 400 °C": {"ωB97M-V": [-14.1, -9.2, -5.7], "PBE0-D3(BJ)": [-12.9, -8.2, -4.9], "r²SCAN-D4": [-12.6, -7.9, -4.7], "ωB97M(2)": [-15.1, -10.0, -6.4], "CCSD(T)": [-14.6, -9.5, -6.0]}}}}, "simulated_growth": {"about": "Simulated every 25 °C. Growth is the metal's atoms a nm² in the last cycle, and counts from 0.15. It's unlimited, as in chemical vapour deposition, if it's over 30 or if a dose of the precursor by itself still deposits over a quarter as much after 200 to 1,900 s of it, on the shared steps, which lack any traps or routes that this cycle's add. That deposit may then still be changing, by tenfold or more. What one reactant deposits otherwise is named at about that share, and etching is a net loss of the metal. Such rates assume an endless supply of gas. Self-limited growth needn't be saturated, since the cycle may clear the residues that stop a reactant by itself. A window is where growth is self-limited, the metal's share of the deposit is within 9 at.% of the film's, the precursor doesn't go on depositing with its residues, and no foreign solid is named. One is named only if it's favoured at the end of every dose (in unlimited growth, of the precursor's), among the elements and the incomplete set of compounds, nearly all binary, that were calculated. The face also has to hold over one atom a nm² of each of its foreign elements, even if only in whole ligands, so a solid may be favoured within a window too. Of several, the one that gains most for each of its atoms is named, though another may be more stable. All four functionals put every checked deposition from a halide, a carbonyl or RuO4 too far uphill, by about half of its enthalpy's mean size, so a lack of growth, or etching, may be false even where they agree.", "doubt": "Any metal from the precursor by itself grows at this compound face's rates, though it would soon cover the face, so such growth may be false. The precursor's carbon has no sink in the model's main runs, so any that stays shuts the face, and limits the growth by assumption. A lack of deposition by the precursor alone, or a window's upper end, is therefore no sign that it's stable. In the other limit, if its carbon can also become graphite with no barrier, which may be too easy, the precursor alone first goes on depositing at 325 °C in rev-vdW-DF2. Only bare C atoms and chains become graphite, so any other fragments can jam the face, and delay that by over 100 K. Growth counts as self-limited at 325 to 375 °C in optB88-vdW, though it's unlimited at a lower temperature. Only thresholds tell the two apart, so it may still rise in step with the dose. In rev-vdW-DF2 at 350 to 400 °C a dose converts or removes nearly all of the main solid in the one layer within reach, so with a deeper reach it might go on.", "rev-vdW-DF2": {"outcomes": {"50 to 250 °C": "no growth of NiSi, with solid C favoured", "275 °C": "self-limited growth, off the film's composition, with solid C favoured", "300 to 325 °C": "self-limited growth, with solid C favoured; the precursor by itself deposits more if its residues can form Ni3C (which is unstable to its elements at 300 °C, and so stands for an impure film)", "350 to 375 °C": "self-limited growth, off the film's composition, with solid C favoured; a dose converts or removes nearly all of the main solid within reach, so the amounts may depend on that assumed depth; the precursor by itself deposits more if its residues can form Ni3C (which is unstable to its elements at 300 °C, and so stands for an impure film)", "400 to 525 °C": "unlimited growth, off the film's composition, with solid C favoured; a dose converts or removes nearly all of the main solid within reach, so the amounts may depend on that assumed depth; the precursor by itself deposits more if its residues can form Ni3C (which is unstable to its elements at 300 °C, and so stands for an impure film)", "550 to 575 °C": "unlimited growth, off the film's composition, with solid C favoured; the precursor by itself deposits more if its residues can form Ni3C (which is unstable to its elements at 300 °C, and so stands for an impure film)", "600 to 650 °C": "unlimited growth, with solid C favoured; the precursor by itself deposits more if its residues can form Ni3C (which is unstable to its elements at 300 °C, and so stands for an impure film)"}, "°C": [100, 150, 200, 250, 300, 350, 400], "Ni in a cycle": [0, 0, 0.037, 0.032, 1.6, 12, 44], "Si in a cycle": [0, 0.01, 0, 0, 1.5, 17, 88], "Ni from the precursor alone, with no sink for its carbon": [0, 0, 0, 0.03, 0.052, 0.97, 3.9], "the same if its residues can form solids": [0, 0, 0, 0.029, 0.52, 7.7, 51], "Ni from the precursor alone, if its residues can form solids, and its carbon graphite, with no barrier": [0, 0, 0, 0.029, 0.058, 1.5, 4.6], "still_changing_in_the_last_cycle": "200 to 250 °C", "earlier_cycles_that_did_grow_where_the_last_doesn't,_if_ten_or_more": {"250 °C": 39}, "C left in broken ligands by its first dose": [11, 17, 19, 19, 16, 7.7, 7.3], "at_250_°C_where_the_cycles_give_no_growth": {"left_on_each_nm2": {"SiCH3*": 5.8, "Ni*": 3.5, "Ni(CH2CHCH)*": 3.0, "CHCHCH*": 0.29}, "most_limiting_step": "SiCH3* → CH3* + Si*, in the dose and purge of SiH3CH3. Its barrier on the bare face is 1.18 eV. Made ten times faster both ways, it raises the growth a few cycles later from 0.025 to 0.044, the most of 13 tried that pile up no residue. Over the last 20 of 200 more cycles the mean growth is 0.032 with that haste, and 0.0068 without."}}, "r²SCAN+rVV10": {"outcomes": {"50 °C": "no growth of NiSi", "75 to 275 °C": "no growth of NiSi, with solid C favoured", "300 to 325 °C": "self-limited growth, off the film's composition, with solid C favoured", "350 to 375 °C": "self-limited growth, with solid C favoured; a dose converts or removes nearly all of the main solid within reach, so the amounts may depend on that assumed depth", "400 °C": "self-limited growth, off the film's composition, with solid C favoured; a dose converts or removes nearly all of the main solid within reach, so the amounts may depend on that assumed depth; the precursor by itself deposits more if its residues can form Ni3C (which is unstable to its elements at 300 °C, and so stands for an impure film)", "425 to 525 °C": "unlimited growth, off the film's composition, with solid C favoured; a dose converts or removes nearly all of the main solid within reach, so the amounts may depend on that assumed depth; the precursor by itself deposits more if its residues can form Ni3C (which is unstable to its elements at 300 °C, and so stands for an impure film)", "550 to 600 °C": "unlimited growth, off the film's composition, with solid C favoured; the precursor by itself deposits more if its residues can form Ni3C (which is unstable to its elements at 300 °C, and so stands for an impure film)", "625 to 650 °C": "unlimited growth, with solid C favoured; the precursor by itself deposits more if its residues can form Ni3C (which is unstable to its elements at 300 °C, and so stands for an impure film)"}, "°C": [100, 150, 200, 250, 300, 350, 400], "Ni in a cycle": [0, 0, 0.025, 0.0093, 0.35, 9.9, 26], "Si in a cycle": [0, 0, 0.013, 0, 0.12, 7.3, 40], "Ni from the precursor alone, with no sink for its carbon": [0, 0, 0.0072, 0.023, 0.046, 0.8, 2.5], "the same if its residues can form solids": [0, 0, 0.0072, 0.023, 0.03, 0.88, 8.7], "Ni from the precursor alone, if its residues can form solids, and its carbon graphite, with no barrier": [0, 0, 0.0072, 0.023, 0.029, 0.9, 3.6], "still_changing_in_the_last_cycle": "125 and 225 °C", "earlier_cycles_that_did_grow_where_the_last_doesn't,_if_ten_or_more": {"250 °C": 20, "275 °C": 20}, "where_the_layer_swings_from_cycle_to_cycle_so_that_the_last_ones'_mean_is_given": "425 °C", "C left in broken ligands by its first dose": [11, 16, 18, 19, 17, 8.3, 8.1], "at_275_°C_where_the_cycles_give_no_growth": {"left_on_each_nm2": {"Ni*": 5.8, "SiCH3*": 5.8, "Ni(CH2CHCH)*": 3.2, "H*": 0.36}, "most_limiting_step": "CHCHCH* → C2H2* + CH*, in the dose and purge of Ni(CH2CHCH2)2. Its barrier on the bare face is 1.60 eV. Made ten times faster both ways, it raises the growth a few cycles later from 0.029 to 0.12, the most of 19 tried that pile up no residue. Over the last 20 of 200 more cycles the mean growth is 0.11 with that haste, and 0.024 without."}}, "optB88-vdW": {"outcomes": {"50 °C": "no growth of NiSi", "75 to 275 °C": "no growth of NiSi, with solid C favoured", "300 °C": "unlimited growth, off the film's composition, with solid C favoured", "325 °C": "self-limited growth, with solid C favoured; the precursor by itself deposits more if its residues can form Ni3C (which is unstable to its elements at 300 °C, and so stands for an impure film)", "350 to 375 °C": "self-limited growth, with solid C favoured; a dose converts or removes nearly all of the main solid within reach, so the amounts may depend on that assumed depth; the precursor by itself deposits more if its residues can form Ni3C (which is unstable to its elements at 300 °C, and so stands for an impure film)", "400 °C": "unlimited growth, with solid C favoured; a dose converts or removes nearly all of the main solid within reach, so the amounts may depend on that assumed depth; the precursor by itself deposits more if its residues can form Ni3C (which is unstable to its elements at 300 °C, and so stands for an impure film)", "425 to 500 °C": "unlimited growth, off the film's composition, with solid C favoured; a dose converts or removes nearly all of the main solid within reach, so the amounts may depend on that assumed depth; the precursor by itself deposits more if its residues can form Ni3C (which is unstable to its elements at 300 °C, and so stands for an impure film)", "525 °C": "unlimited growth, off the film's composition, with solid C favoured; the precursor by itself deposits more if its residues can form Ni3C (which is unstable to its elements at 300 °C, and so stands for an impure film)", "550 to 650 °C": "unlimited growth, with solid C favoured; the precursor by itself deposits more if its residues can form Ni3C (which is unstable to its elements at 300 °C, and so stands for an impure film)"}, "°C": [100, 150, 200, 250, 300, 350, 400], "Ni in a cycle": [0, 0, 0.01, 0, 0.25, 7.4, 31], "Si in a cycle": [0, 0, 0.019, 0, 0.025, 7.1, 42], "Ni from the precursor alone, with no sink for its carbon": [0, 0, 0, 0.022, 0.091, 1.1, 4.9], "the same if its residues can form solids": [0, 0, 0, 0.019, 0.1, 5.2, 32], "Ni from the precursor alone, if its residues can form solids, and its carbon graphite, with no barrier": [0, 0, 0, 0.022, 0.092, 1.2, 6.2], "still_changing_in_the_last_cycle": "225 to 275 °C", "earlier_cycles_that_did_grow_where_the_last_doesn't,_if_ten_or_more": {"250 °C": 32, "275 °C": 33}, "C left in broken ligands by its first dose": [11, 14, 19, 19, 16, 7.7, 7.0], "at_275_°C_where_the_cycles_give_no_growth": {"left_on_each_nm2": {"Ni*": 7.0, "SiCH3*": 5.8, "Ni(CH2CHCH)*": 3.1, "C2*": 0.23}, "most_limiting_step": "CHCHCH* → C2H2* + CH*, in the dose and purge of Ni(CH2CHCH2)2. Its barrier on the bare face is 1.67 eV. Made ten times faster both ways, it raises the growth a few cycles later from 0.049 to 0.28, the most of 13 tried that pile up no residue. Over the last 20 of 200 more cycles the mean growth is 0.28 with that haste, and 0.049 without."}}, "RPBE": {"outcomes": {"50 °C": "no growth of NiSi", "75 to 325 °C": "no growth of NiSi, with solid C favoured", "350 °C": "self-limited growth, off the film's composition, with solid C favoured", "375 °C": "unlimited growth, off the film's composition, with solid C favoured", "400 °C": "unlimited growth, off the film's composition, with solid C favoured; the precursor by itself deposits more if its residues can form Ni3C (which is unstable to its elements at 300 °C, and so stands for an impure film)", "425 to 475 °C": "unlimited growth, off the film's composition, with solid C favoured", "500 to 650 °C": "unlimited growth, off the film's composition, with solid C favoured; the precursor by itself deposits more if its residues can form Ni3C (which is unstable to its elements at 300 °C, and so stands for an impure film)"}, "°C": [100, 150, 200, 250, 300, 350, 400], "Ni in a cycle": [0, 0, 0, 0, 0.023, 0.58, 1.7], "Si in a cycle": [0, 0, 0, 0, 0.024, 0.3, 0.87], "Ni from the precursor alone, with no sink for its carbon": [0, 0, 0, 0, 0, 0.099, 1.4], "the same if its residues can form solids": [0, 0, 0, 0, 0, 0.11, 1.9], "Ni from the precursor alone, if its residues can form solids, and its carbon graphite, with no barrier": [0, 0, 0, 0, 0, 0.25, 3.7], "still_changing_in_the_last_cycle": "75 °C", "C left in broken ligands by its first dose": [2.5, 5.3, 9.2, 8.4, 8.1, 7.1, 1.7], "at_325_°C_where_the_cycles_give_no_growth": {"left_on_each_nm2": {"Ni*": 2.6, "Si*": 2.6, "CHCHCH*": 2.2, "C2*": 0.28}, "most_limiting_step": "CHCHCH* → C2H2* + CH*, in the dose and purge of SiH3CH3. Its barrier on the bare face is 1.78 eV. Made ten times faster both ways, it raises the growth a few cycles later from 0.12 to 1.1, the most of 17 tried that pile up no residue. Over the last 20 of 200 more cycles the mean growth is 1.1 with that haste, and 0.12 without."}}, "rev-vdW-DF2, if every adsorbate crowds every other": {"50 to 100 °C": "no growth of NiSi", "125 to 300 °C": "no growth of NiSi, with solid C favoured", "325 °C": "self-limited growth, off the film's composition, with solid C favoured", "350 °C": "no growth of NiSi, with solid C favoured", "375 °C": "self-limited growth, off the film's composition, with solid C favoured", "400 to 425 °C": "self-limited growth, with solid C favoured", "450 to 475 °C": "self-limited growth, with solid C favoured; a dose converts or removes nearly all of the main solid within reach, so the amounts may depend on that assumed depth", "500 to 525 °C": "unlimited growth, with solid C favoured; a dose converts or removes nearly all of the main solid within reach, so the amounts may depend on that assumed depth", "550 to 650 °C": "unlimited growth, off the film's composition, with solid C favoured"}}, "one_simulated_cycle": {"about": "Cycle 27 of rev-vdW-DF2's simulation at 325 °C, on each nm². Only the largest amounts are given.", "doses": [{"dose": "Ni(CH2CHCH2)2", "gases_given_off_less_taken_up": {"C2H2(g)": 14, "H2(g)": 10, "Ni(CH2CHCH2)2(g)": -4.7, "CH3CHCH2(g)": 0.011, "CH3(g)": 0.01}, "left_after_its_purge": {"SiCH3*": 4.4, "CHCHCH*": 2.3, "Ni*": 0.9, "Si*": 0.63, "C*": 0.25, "C2H2*": 0.19}, "change_in_solids": {"NiSi(s)": 1.7, "NiSi2(s)": -1.1, "Ni2Si(s)": 0.82, "Ni3Si2(s)": 0.51}}, {"dose": "SiH3CH3", "gases_given_off_less_taken_up": {"H2(g)": 13, "SiH3CH3(g)": -5.5, "C2H2(g)": 2.3}, "left_after_its_purge": {"SiCH3*": 5.2, "CHCHCH*": 2.1, "Si*": 1.1, "C2*": 0.31, "C2H2*": 0.28, "C*": 0.2}, "change_in_solids": {"NiSi(s)": 2.2, "NiSi2(s)": 1.9, "Ni2Si(s)": -0.82, "Ni3Si2(s)": -0.51}}]}, "simulated_window_up_to_400_°C": {"rev-vdW-DF2": "none", "r²SCAN+rVV10": "none", "optB88-vdW": "none", "RPBE": "none", "agreement": "No functional has one.", "rev-vdW-DF2, if every adsorbate crowds every other": "none", "self-limited growth, without the window's other conditions": {"rev-vdW-DF2": "275 to 375 °C", "r²SCAN+rVV10": "300 to 400 °C", "optB88-vdW": "325 to 375 °C", "RPBE": "350 °C"}}}